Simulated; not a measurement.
{"material": "amorphous Si₄₄Te₅₆", "nominal_atomic_percent": {"Si": 44.0, "Te": 56.0}, "how_its_cells_were_made": "A learned potential (a NEP) cooled 6 melts of about 100 atoms (starting temperature 1200 K) at 0.7 K/ps, under 0.3 GPa, and another, PET-MAD, annealed them. VASP, in r²SCAN+rVV10 without spin, then relaxed each glass's atoms and volume at 0 K. The melts were cooled under a load, which was chosen to bring six trial glasses near their measured densities. So fast a quench leaves more disorder than a real glass has, and the composition may really crystallise or unmix.", "cell": "Number 6 of 6. One cell's values scatter about the glass's.", "atoms_in_the_cell": {"Si": 44, "Te": 56}, "structure": {"method": "A learned potential's quench, last relaxed in r²SCAN+rVV10 by our DFT code.", "cubic_cell_side_angstrom": 15.094, "positions_angstrom": {"Si": [[10.05, 3.54, 9.77], [3.42, 2.97, 14.41], [2.67, 9.51, 1.7], [3.38, 10.77, 7.43], [2.8, 10.76, 3.73], [10.58, 12.25, 0.31], [11.23, 3.38, 7.7], [4.43, 11.9, 14.49], [6.33, 2.47, 1.52], [2.68, 12.96, 2.89], [5.93, 4.61, 2.56], [1.78, 3.1, 9.01], [9.24, 2.97, 3.88], [13.08, 8.49, 4.0], [4.61, 7.22, 14.44], [6.71, 9.77, 0.98], [14.71, 10.71, 6.65], [13.25, 5.59, 0.52], [9.85, 2.22, 6.07], [2.72, 11.31, 11.25], [12.61, 5.06, 2.73], [4.71, 1.47, 7.31], [1.79, 10.08, 5.8], [5.47, 3.65, 13.46], [7.89, 11.78, 12.86], [1.92, 4.7, 14.85], [11.3, 15.06, 7.8], [13.13, 12.32, 9.93], [14.13, 5.11, 9.4], [12.08, 12.87, 7.92], [6.28, 10.57, 13.98], [2.29, 11.08, 15.07], [9.02, 0.77, 7.76], [5.03, 10.16, 4.2], [1.21, 7.65, 1.82], [10.08, 10.78, 2.08], [0.07, 7.38, 3.82], [6.44, 11.31, 2.7], [4.78, 8.46, 1.34], [3.46, 2.46, 10.57], [11.48, 5.46, 12.05], [11.47, 12.1, 11.62], [1.34, 12.34, 9.71], [12.91, 1.75, 7.8]], "Te": [[14.85, 14.04, 10.67], [1.15, 10.31, 12.96], [8.11, 1.97, 9.83], [8.54, 13.49, 14.58], [5.39, 7.66, 3.67], [11.58, 2.97, 11.73], [7.57, 13.9, 7.26], [8.22, 5.21, 3.5], [12.95, 8.93, 6.46], [6.79, 12.85, 10.88], [11.83, 14.29, 1.19], [5.73, 10.52, 6.58], [11.21, 14.6, 11.95], [11.07, 0.11, 5.27], [14.0, 13.06, 6.23], [8.95, 8.65, 1.28], [14.67, 3.71, 14.65], [2.62, 13.16, 7.75], [5.46, 8.71, 12.53], [12.49, 5.55, 7.52], [2.46, 6.6, 13.27], [2.28, 14.87, 4.32], [14.41, 2.54, 9.88], [11.42, 2.86, 2.49], [1.02, 13.01, 0.98], [8.61, 11.99, 3.79], [14.68, 4.91, 4.14], [14.27, 1.77, 5.79], [5.06, 13.25, 1.56], [11.01, 5.97, 14.46], [10.37, 11.14, 7.71], [5.17, 14.63, 5.74], [14.32, 7.86, 0.24], [7.18, 1.96, 14.21], [5.09, 4.32, 11.08], [6.33, 3.37, 6.86], [9.47, 5.89, 10.6], [2.23, 1.62, 12.62], [11.9, 10.83, 13.74], [1.71, 7.58, 5.74], [6.56, 5.62, 14.56], [14.76, 10.36, 9.29], [1.5, 5.61, 9.06], [3.84, 1.67, 1.43], [9.27, 11.21, 10.61], [12.55, 10.66, 2.76], [13.69, 6.52, 11.44], [2.25, 2.05, 6.81], [7.85, 1.03, 2.99], [4.04, 13.24, 12.33], [3.72, 9.58, 9.68], [4.67, 3.81, 4.67], [2.76, 5.61, 1.93], [4.78, 0.53, 9.67], [11.16, 6.9, 3.67], [13.16, 14.7, 13.9]]}}, "density": {"method": "The volume that VASP's r²SCAN+rVV10 gave after the learned potential's quench.", "known_error": "It was about 4% under the measured density in 32 chalcogenide glasses and films.", "g_per_cm3": 4.05}, "thermal_conductivity": {"method": "Calculated by the harmonic theory of Allen and Feldman, in r²SCAN+rVV10 without spin, by our plane-wave PAW DFT code. That relaxed the cell's atoms again at its volume, to 0.003 eV/Å, and found its force constants by perturbation theory, at 300 eV and Γ. They were interpolated to 4×4×4 wavevectors, with the long-ranged forces of the Born charges. A mode's diffusivity sums its couplings to the others by the heat flux, and we gave that sum's delta function a Gaussian's standard deviation of 0.4 meV, which is four spacings of the lower half of the modes. The modes have Bose–Einstein statistics, and the structure is frozen at every temperature. Anharmonicity, the long free paths of sound waves, any electrons' heat and a film's interfaces are left out.", "known_error": "It usually reads low, and it failed its check on changes. For about 35 chalcogenide glasses and films at room temperature, it gave a median of about 0.75 of the measured value, and 0.6 to 1.15 for eight in ten. Most bulk selenides read about 0.7, as did Ge₂Sb₂Te₅, the best-measured film, while one laboratory's films and two Te-rich glasses mostly read high. It followed the changes among bulk Ge–Ga–Se glasses, but among like tellurides it did worse than assuming none. Other temperatures are unchecked, and many such glasses soften or crystallise below 600 K.", "at_300_k_w_per_m_k": 0.122, "along_x_y_and_z_at_300_k_w_per_m_k": [0.132, 0.0932, 0.142], "by_temperature_w_per_m_k": {"100 K": 0.107, "150 K": 0.114, "200 K": 0.119, "250 K": 0.121, "300 K": 0.122, "400 K": 0.124, "500 K": 0.125, "600 K": 0.125}}, "dielectric_response": {"method": "Perturbation theory in r²SCAN+rVV10 by our DFT code, on one shifted k-point, with the ions' part from the harmonic modes at Γ. One soft mode can dominate that part in a cell.", "known_error": "These weren't checked against measurements, and defect levels in a quenched cell's gap can inflate them. In 99 chalcogenide cells the electronic constant was a median 6% above that of a method in VASP, and the static one 9%. In this cell, the program warned that the k-points may be too few for this response.", "electronic_dielectric_constant": 10.1, "static_dielectric_constant": 13.7, "mean_born_charges_e": {"Si": 1.16, "Te": -0.91}}, "run_times": ["r²SCAN+rVV10 relaxation, perturbation theory with a field and Allen–Feldman sums in our DFT code (100 atoms): 838 s on 16 vCPUs (AMD EPYC)."]}